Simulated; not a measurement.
{"formula": "Y3Pt12Zn", "space_group": "P4/mmm", "property": "electric field gradients and quadrupole couplings", "method": {"name": "r²SCAN", "program": "our DFT code", "known_error": "In our tests on 74 crystals, 83 quadrupole couplings of various elements lay typically 10% from the measured ones, and within 25% four times in five, though small ones can be far off."}, "notes": ["The gradients are for atoms at rest. Vzz is the tensor's principal value of largest size. A coupling is the size of eQVzz/h, for the isotope's tabulated quadrupole moment Q (Stone, IAEA, INDC(NDS)-0833, 2021). A site's number counts its element's sites in the structure's order. The gradients are calculated with harder PAW data than usual, which can change the gradients at elements other than Pt by about a tenth.", "Spin–orbit coupling is left out, which can move the gradients at and beside Pt. In our tests it moved some heavy elements' by next to nothing, and Bi's in Bi₂Se₃ by over half."], "caution": "Some of these results are doubtful; see the notes after them.", "values": {"sites": {"Y1": {"Vzz_1e21_V_per_m2": -0.09, "asymmetry": 0.0}, "Y2": {"Vzz_1e21_V_per_m2": -0.48, "asymmetry": 0.0}, "Zn": {"Vzz_1e21_V_per_m2": -0.42, "asymmetry": 0.0, "isotope": "67Zn", "quadrupole_coupling_size_MHz": 1.24, "highest_NQR_line_MHz": 0.373}}}, "structure": {"cell": {"a": 4.06, "c": 16.102}, "sites": [["Y", "1a", 0, 0, 0], ["Y", "2g", 0, 0, 0.2573], ["Pt", "1c", 0.5, 0.5, 0], ["Pt", "1d", 0.5, 0.5, 0.5], ["Pt", "2h", 0.5, 0.5, 0.2575], ["Pt", "4i", 0, 0.5, 0.1286], ["Pt", "4i", 0, 0.5, 0.3867], ["Zn", "1b", 0, 0, 0.5]], "relaxed_in": "r²SCAN", "starting_structure": "a calculated one from the Alexandria database"}, "ground_state": {"method": "r²SCAN", "program": "our DFT code", "energy_above_hull_meV_per_atom": 6, "magnetic_order": "none"}, "notes_on_the_results": {"notes": ["At Pt2, a coarser mesh of k-points changes the gradient by 8%.", "By Löwdin's projections, Pt1's d orbitals hold 9.02 electrons, and dxy + dx²−y² − (dxz + dyz)/2 − dz² is +0.05, with z along the axis of Vzz; Pt3's d orbitals hold 9.01 electrons, and dxy + dx²−y² − (dxz + dyz)/2 − dz² is +0.06, with z along the axis of Vzz; Pt4's d orbitals hold 9.01 electrons, and dxy + dx²−y² − (dxz + dyz)/2 − dz² is +0.06, with z along the axis of Vzz. These counts move charge from anions to cations, so they compare only between sites with like neighbours, and to about 0.03 electron. A positive imbalance makes Vzz more positive, but uneven p orbitals, which aren't counted, often outweigh it.", "The gradient at Pt1, Pt2, Pt3, Pt4 and Pt5 is what is left of large parts that cancel. In our repeats of gradients over 0.3 × 10²¹ V/m² that passed our other checks, our DFT code's and VASP's sizes differed by over a quarter at 3 of 36 sites of Pd and 12 of 55 of Pt.", "At Y1, Y2 and Zn, a coarser mesh of k-points may change the gradient by up to a quarter, or by 0.04 × 10²¹ V/m² where it is small."]}, "run_times": {"this_property": ["Our DFT code, r²SCAN single point with electric field gradients (16 atoms, 726 k-points, 800 eV cutoff): 58 s on 16 vCPUs (Intel Xeon).", "Our DFT code, r²SCAN single point with electric field gradients (16 atoms, 324 k-points, 800 eV cutoff): 2.5 min on 4 vCPUs (Intel Xeon).", "Our DFT code, r²SCAN single point (16 atoms, 768 k-points): 42 s on 16 vCPUs (Intel Xeon).", "Together these used 37 vCPU-minutes."]}}